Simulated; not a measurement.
{"formula": "BaLa2In2O7", "space_group": "P4_2/mnm", "property": "point defect", "of": {"defect": "La on In's site"}, "method": {"name": "DD-RSH-CAM supercell at one k-point, with the atoms held where r²SCAN left them after a search in PBEsol, and corrected for its size", "program": "VASP 6.6.1, with our DFT code for the band gap and the permittivities, and pydefect 0.10.1 for the correction"}, "notes": ["VASP then ran DD-RSH-CAM on four of the defect's structures and on the perfect cell, with the atoms held. Those are the states that were stable in r²SCAN or might become so, with any other spin that lay lowest in PBEsol but that neither of the two could hold, and the hybrid hasn't tested any other charge. The valence-band top is the perfect cell's highest level, moved by r²SCAN's step from its k-point to the true top, and the gap of 5.2 eV is DD-RSH-CAM's by our DFT code. DD-RSH-CAM's share of exact exchange falls from 100% at short range to 23% at long range, which is the inverse of the crystal's electronic permittivity, and is half way between at 0.3 Å.", "The exact exchange is cut off at 7.1 Å, the radius of a sphere of the supercell's volume, but the nearest images lie only 8.4 Å apart. A bond's or an ion's electrons spread over an Å or two, so they partly exchange with their own copies, which lowers the valence band, and can put a level in DD-RSH-CAM too high in the gap by perhaps 0.2 eV.", "An electron that might trap itself beside it wasn't sought.", "The remaining notes are on the crystal's structure and ground state.", "The gap in r²SCAN is typically 20 to 30% too narrow, by our tests."], "caution": "Some of these results are doubtful; see the notes after them.", "structure": {"cell": {"a": 5.942, "c": 20.798}, "sites": [["Ba", "4f", 0.2421, 0.2421, 0], ["La", "8j", 0.2257, 0.2257, 0.1846], ["In", "8j", 0.2424, 0.2424, 0.3989], ["O", "4e", 0, 0, 0.0914], ["O", "4e", 0, 0, 0.3679], ["O", "4g", 0.2969, 0.7031, 0], ["O", "8h", 0, 0.5, 0.1131], ["O", "8j", 0.3136, 0.3136, 0.29]], "relaxed_in": "r²SCAN", "starting_structure": "a measured one from the Crystallography Open Database"}, "values": {"stable_charges": null, "transition_levels": null}, "ground_state": {"method": "r²SCAN", "program": "our DFT code", "energy_above_hull_meV_per_atom": 0, "magnetic_order": "none"}, "notes_on_the_results": {"notes": ["Charges from +2 to −2 were calculated, in a supercell of 96 atoms whose images lie 8.4 Å apart. There, at one mean-value k-point, away from Γ, VASP relaxed 15 defect structures with PBEsol, and then, with r²SCAN, the best at each charge that the defect held. A relaxation stops, often at its first step in the second functional, once it is predicted to gain under 4 meV more in the first or 8 meV in the second, and that gain is counted. One that runs out of steps may have up to 50 meV left. The size correction (after Kumagai and Oba) uses a static permittivity of 22.", "Its levels in DD-RSH-CAM aren't settled, since not every run finished soundly.", "Counting from the valence-band top, the study from r²SCAN's energies, in HSE06's gap of 4.1 eV, has (+1/0) at 0.50 eV. That puts (+1/0) 3.59 eV below HSE06's conduction-band bottom. That study's energy at a charge of +1 isn't plain r²SCAN's, whose self-interaction tends to spread a carrier. The trapped hole's energy is taken from its orbital, as calculated in the same structure without that carrier.", "These further numbers aren't settled. By DD-RSH-CAM's own states, at +1 and 0, (+1/0) lies 1.29 eV above the valence-band top."], "on_the_method": {"known_error": "This sort of defect wasn't checked systematically, but donors' levels deeper than 0.1 eV were 0.4 eV from measured ones on average, and anion vacancies' 0.2 eV."}}, "run_times": {"this_property": ["Our DFT code, r²SCAN DFPT permittivity and Born charges with their ground state (48 atoms, 16 k-points, further k-points of its own for the field's response): 76 s on 16 vCPUs (AMD EPYC).", "Our DFT code, RPA@r²SCAN dielectric matrix at one q-point with its ground state (48 atoms, 2 k-points, 3,063 empty bands, 100 eV screening cutoff): 5.1 min on 16 vCPUs (AMD EPYC).", "Our DFT code, DD-RSH-CAM single point (48 atoms, 16 k-points): 3.6 min on 32 vCPUs (AMD EPYC).", "Our DFT code, DD-RSH-CAM's screened stand-in single point with band energies (48 atoms, 16 k-points, bands at 1 k-point): 4.5 min on 32 vCPUs (AMD EPYC).", "Our DFT code, r²SCAN single point (48 atoms, 16 k-points): 24 s on 4 vCPUs (AMD EPYC).", "Our DFT code, HSE06 single point with band energies (48 atoms, 16 k-points, bands at 1 k-point): 5.1 min on 32 vCPUs (AMD EPYC).", "Our DFT code, r²SCAN single point with band energies (48 atoms, 36 k-points, bands at 4 k-points): 16 s on 16 vCPUs (AMD EPYC).", "Our DFT code, r²SCAN DFPT Γ-point phonons, permittivity and Born charges with their ground state (48 atoms, 16 k-points, further k-points of its own for the field's response): 3.8 min on 16 vCPUs (AMD EPYC).", "pydefect, finite-size charge corrections, 24 runs: 2 to 5 s each on 4 vCPUs, summing to 73 s.", "Its runs, timed or not, include those on the perfect crystal, and the semilocal search for the defect's structures."]}}